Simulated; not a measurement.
{"formula": "Y6SbS5", "space_group": "C2/m", "property": "orbital make-up of the electronic states", "method": {"name": "r²SCAN, with Löwdin's projections of the states", "program": "our DFT code", "known_error": "In our tests on 61 crystals, our DFT code and VASP agreed within 0.05 eV on a centre and 1 point on a share nine times in ten, but another choice of orbitals often changes a share by 10 to 60% of itself, and typically moves a centre by 0.1 eV, or by 0.3 for an early metal's d and 0.7 for a metal's p."}, "notes": ["Our DFT code projects the states on free atoms' orbitals, made orthogonal by Löwdin's method, and our own script averages over energy, so counts and shares are approximate.", "A shell's centre is the mean energy of the middle 80% of its filled states, over all its element's atoms, and its marks are the means around their 10% and 90% points. Its count includes its share of the bonds, so a formally empty shell has one too.", "Energies are from the Fermi level, and states are counted down to −17 eV. A shell may have gaps between its marks, so its centre is a mean and needn't be a level. Weight in a distant band can pull a mark far out, and the centre too.", "Densities of states are of both spins, and are converged to about 5%, except beside narrow peaks and in dips. Those at the Fermi level are averaged over about 0.1 eV, so beside a steep edge they take in its tail.", "The rest of the states lies in shells that aren't named, such as most elements' outer s, or in no orbital, as between the atoms. Most metals' empty p shells aren't projected on, so their neighbours' counts and shares take in part of that weight.", "The d shell of Y is wide enough to take in part of the neighbours' states, so its weight in the filled states and at the Fermi level can be too high.", "These states are calculated without spin–orbit coupling, which would split Sb 5p."], "values": {"filled_shells": {"Y 4d": {"electrons_per_atom": 2.1, "centre_eV": null, "lower_mark_eV": null, "upper_mark_eV": -0.4}, "Sb 5s": {"electrons_per_atom": 1.4, "centre_eV": -10.23, "lower_mark_eV": -10.3, "upper_mark_eV": -9.1}, "Sb 5p": {"electrons_per_atom": 3.9, "centre_eV": -3.03, "lower_mark_eV": -4.9, "upper_mark_eV": -2.4}, "S 3p": {"electrons_per_atom": 4.7, "centre_eV": -5.44, "lower_mark_eV": -6.4, "upper_mark_eV": -4.5}}, "states_at_the_fermi_level_per_eV_per_atom": 0.4, "mean_states_per_eV_per_atom_in_ranges_from_the_fermi_level": {"−1.5 to 0 eV": 0.26, "−0.3 to 0 eV": 0.36, "0 to 0.3 eV": 0.4, "0 to 1.5 eV": 0.57}, "shares_at_the_fermi_level_percent": {"Y 4d": 82, "S 3p": 7, "Sb 5p": 3, "the rest": 8}, "states_at_the_fermi_level_per_eV_per_atom_of_its_element": {"Y 4d": 0.66, "Sb 5s": 0.004, "Sb 5p": 0.15, "S 3p": 0.064}}, "structure": {"cell": {"a": 6.913, "b": 11.978, "c": 6.942, "beta": 109.51}, "sites": [["Y", "4i", 0.2605, 0, 0.737], ["Y", "8j", 0.2371, 0.3262, 0.7341], ["Sb", "2a", 0, 0, 0], ["S", "2d", 0, 0.5, 0.5], ["S", "4g", 0, 0.3325, 0], ["S", "4h", 0, 0.1609, 0.5]], "relaxed_in": "r²SCAN", "starting_structure": "a calculated one from the Alexandria database"}, "ground_state": {"method": "r²SCAN", "program": "our DFT code", "energy_above_hull_meV_per_atom": 37, "magnetic_order": "none"}, "notes_on_the_results": {"notes": ["Part of Y 4d lies far down, among the s bands, which pull its lower mark down to −10.8 eV, and can pull its centre too, which comes out at −3.91 eV, so neither is given as a value.", "Within 1.5 eV of the Fermi level the density of states, per eV and atom and averaged over about 0.1 eV, is highest (0.87) at the upper end of that range. Within 1.5 eV of the Fermi level it is lowest (0.11) at the lower end of that range."]}, "run_times": {"this_property": ["Our DFT code, r²SCAN single point with density of states (12 atoms, 6×6×6 k-mesh, 1,440-point k-mesh for the density of states): 39 s on 16 vCPUs (AMD EPYC)."]}}